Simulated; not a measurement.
{"layers_of": "CO", "formula": "CO", "series": "Only the coverage changes.", "face": "PtSi(011)", "about": "Part of a network of reactions for the thermal atomic layer deposition of PtSi on itself. The slab was cut from the crystal at rev-vdW-DF2's lattice (a = 5.657, b = 3.626, c = 5.967 Å), and is 8.2 Å thick, with its lowest 50% of atoms held and Si outermost. In rev-vdW-DF2 it had the lowest surface energy of 37 endings of 9 low-index faces that aren't polar, each in its smallest cell, at chemical potentials midway between those of the film's equilibria with its two neighbouring solids. In rev-vdW-DF2's tests of this slab with Cl, CO and an adatom, a finer k-mesh than the energies' moved an energy of adsorption by up to 0.02 eV (1.4%), and more held layers by 0.11 eV (9.7%), where the percentages are of those energies' mean size.", "method": "Plane-wave PAW DFT in our DFT code. rev-vdW-DF2 made the structures and vibrations, from starts that learned potentials proposed, and r²SCAN+rVV10, optB88-vdW and RPBE are single points on those structures. optB88-vdW is close kin to rev-vdW-DF2, so their agreement shows little. RPBE has no dispersion, so it binds large fragments too weakly, to the slab and to each other. A star marks what is adsorbed. Energies are electronic, with no zero-point energy unless they say so. PET-MAD ran with D3 dispersion. The slab is Pt48Si48, with its lowest 48 atoms held, in a cell of 1.58 nm² by 25 Å, with a dipole correction. Its k-mesh is 2×2 shifted for structures and 2×2 shifted for energies, which are extrapolated from a Gaussian smearing of 0.2 eV. Each energy had a search for lower electronic states. rev-vdW-DF2's also tested for a magnet, and the other methods have spin only where it found one. Each layer is the lowest that was found with every copy whole and touching the slab, and with no atom of the slab over about 1.8 Å from its site. It has to repeat with the cell, so an order that doesn't fit is missed. Copies may not come within bonding distance, of about 1.25 single bonds, except by metal, Si or B atoms, or as bare P. Nothing here tests a layer against breaking up, or against a compound of the film.", "known_errors": ["Against 9 binding energies of H, O and small molecules on Ru, Rh and Ir, derived from measurements, the mean absolute error was 0.33 eV (29% of the mean size) in rev-vdW-DF2, 0.49 (43%) in r²SCAN+rVV10, 0.33 (29%) in optB88-vdW and 0.29 (25%) in RPBE. In rev-vdW-DF2, all of them were too strong. RPBE's error is mostly that of NH₃ and two alkanes, which it binds too weakly or not at all. In rev-vdW-DF2, 7 differences between them of over 0.2 eV (0.61 on average) were 25% off, and 100% had the right sign. So rev-vdW-DF2 missed our pass mark (0.2 eV and 25%, with differences under 50% off and 85% right in sign). Trends between faces are barely tested. No measured case had a halogen, a precursor or a large ligand, or was on Mo or a compound.", "Against the 7 densest layers seen in vacuum on Ru and Rh, the mean absolute error was 0.10 of a layer (17% of the mean size) in rev-vdW-DF2, 0.14 (23%) in r²SCAN+rVV10, 0.10 (17%) in optB88-vdW and 0.08 (14%) in RPBE. Ours end where one more molecule binds by under 30 kT, partly at assumed temperatures, and Cl's and Br's were 56% and 31% too dense in rev-vdW-DF2, though slow sticking may limit the measured ones. Against 2 measured falls of binding with coverage on Ru, the mean absolute error was 0.18 eV (41% of the mean size) in rev-vdW-DF2, 0.15 (34%) in r²SCAN+rVV10, 0.18 (40%) in optB88-vdW and 0.07 (16%) in RPBE. So rev-vdW-DF2 met our pass mark (20% in the layers, and 0.2 eV and 50% in the falls). No measured case was of a large ligand, or on Mo or a compound.", "For 42 random fragments and faces, a search twice as long from another seed differed by 0.010 eV a copy on average over 216 counts (4% of their mean change with coverage), and 0.24 at worst, where no atom of the slab had moved by over 0.8 Å. Where one had, it was 0.037 eV a copy on average over 69 counts (11% of their mean change with coverage), and 0.23 at worst.", "In 54 random cases with no spin in the narrower cells, VASP's r²SCAN+rVV10 gave the changes in a copy's mean energy with coverage within 0.011 eV of this program's on average (2.4% of their mean size), and 0.05 eV at worst."], "search": "At each count the learned potential PET-MAD began 64 to 96 relaxations, of ordered and random arrangements and of changes to the lowest. Another learned potential also ranked the lowest, with short anneals. DFT relaxed up to 6 of each count, and a lower one may exist.", "reaction": "CO(g) → CO*", "how_to_read": "A further copy's energy is the mean for those added since the row before. Structures have z from the clean slab's highest atom. Only the last listed copy vibrates, with everything else still, and it needn't be a typical one.", "clean_face_in_rev-vdW-DF2": {"sides_Å": [[13.3, 0.0], [-5.96, 11.88]], "repeats_of_its_smallest_cell": 4, "work_function_eV": 5.07, "highest_atoms_Å": "Si 3.23 7.17 -1.88; Si -1.58 10.14 -1.88; Si 8.04 4.20 -1.88; Si -0.44 1.22 -1.88; Si 4.39 10.55 -1.88; Si 5.53 1.64 -1.88; Si 9.20 7.59 -1.88; Si 0.72 4.61 -1.88; Pt 5.21 8.37 -1.12; Pt 0.40 11.34 -1.12; Pt 10.02 5.40 -1.12; Pt 1.54 2.43 -1.12; Pt 10.53 0.98 -1.12; Pt 5.72 3.95 -1.12; Pt -3.91 9.89 -1.12; Pt 0.90 6.92 -1.12; Pt 7.83 1.90 -0.97; Pt 3.02 4.87 -0.96; Pt 6.69 10.82 -0.96; Pt -1.80 7.84 -0.97; Pt 2.43 9.34 -0.97; Pt 3.58 0.42 -0.97; Pt 7.24 6.37 -0.97; Pt -1.24 3.40 -0.97; Si 0.15 9.08 0.00; Si 1.30 0.17 0.00; Si 4.96 6.11 0.00; Si 9.77 3.14 0.00; Si 2.66 11.63 0.00; Si 3.81 2.72 0.00; Si 7.48 8.66 0.00; Si -1.00 5.69 -0.01"}, "layers": [{"copies": 1, "per_nm²": 0.6, "each_further_copy_eV": {"rev-vdW-DF2": -0.64, "r²SCAN+rVV10": -0.78, "optB88-vdW": -0.61, "RPBE": -0.34, "range": "0.44 eV, 74% of their mean size (0.17 eV without RPBE)", "signs": "agree"}, "in_rev-vdW-DF2": {"copies_by_their_bonds": {"C to 1 Si": 1}, "bonds_to_the_slab_Å": {"C–Si": "1.84"}, "mean_bader_charge_e": -0.48, "work_function_eV": 4.97, "largest_move_of_a_slab_atom_Å": 0.19, "the_last_copy's_wavenumbers_cm-1": "37 45 299 332 372 1973", "structure_Å": "C -4.96 12.40 1.59; O -5.16 12.59 2.71"}}, {"copies": 4, "per_nm²": 2.5, "each_further_copy_eV": {"rev-vdW-DF2": -0.65, "r²SCAN+rVV10": -0.8, "optB88-vdW": -0.61, "RPBE": -0.34, "range": "0.46 eV, 77% of their mean size (0.19 eV without RPBE)", "signs": "agree"}, "mean_of_all_copies_eV": {"rev-vdW-DF2": -0.65, "r²SCAN+rVV10": -0.79, "optB88-vdW": -0.61, "RPBE": -0.34}, "in_rev-vdW-DF2": {"copies_by_their_bonds": {"C to 1 Si": 4}, "bonds_to_the_slab_Å": {"C–Si": "1.83 to 1.84"}, "to_the_nearest_other_copy_Å": "3.79 to 4.90", "mean_bader_charge_e": -0.5, "work_function_eV": 4.82, "largest_move_of_a_slab_atom_Å": 0.21, "the_last_copy's_wavenumbers_cm-1": "37 43 297 328 378 1959", "structure_Å": "C 4.75 6.37 1.62; O 4.58 6.51 2.76; C 7.95 8.56 1.57; O 8.22 8.44 2.69; C 4.24 2.62 1.60; O 4.47 2.53 2.72; C -0.49 5.53 1.59; O -0.20 5.41 2.70"}}, {"copies": 8, "per_nm²": 5.1, "each_further_copy_eV": {"rev-vdW-DF2": -0.61, "r²SCAN+rVV10": -0.75, "optB88-vdW": -0.58, "RPBE": -0.3, "range": "0.45 eV, 80% of their mean size (0.17 eV without RPBE)", "signs": "agree"}, "mean_of_all_copies_eV": {"rev-vdW-DF2": -0.63, "r²SCAN+rVV10": -0.77, "optB88-vdW": -0.6, "RPBE": -0.32}, "in_rev-vdW-DF2": {"copies_by_their_bonds": {"C to 1 Si": 8}, "bonds_to_the_slab_Å": {"C–Si": "1.84"}, "to_the_nearest_other_copy_Å": "3.85", "mean_bader_charge_e": -0.53, "work_function_eV": 4.72, "largest_move_of_a_slab_atom_Å": 0.16, "the_last_copy's_wavenumbers_cm-1": "32 41 300 314 373 1939", "structure_Å": "C 7.90 8.57 1.64; O 8.12 8.46 2.77; C 4.23 2.62 1.64; O 4.45 2.52 2.77; C 4.68 6.45 1.63; O 4.47 6.60 2.76; C 9.50 3.47 1.64; O 9.31 3.62 2.77; C -0.13 9.42 1.64; O -0.32 9.57 2.77; C -0.58 5.59 1.63; O -0.35 5.48 2.76; C 3.09 11.53 1.63; O 3.31 11.42 2.76; C 1.01 0.51 1.63; O 0.81 0.66 2.76"}}, {"copies": 12, "per_nm²": 7.6, "mean_of_all_copies_eV": {"rev-vdW-DF2": -0.59, "r²SCAN+rVV10": -0.68, "optB88-vdW": -0.57, "RPBE": -0.2}, "in_rev-vdW-DF2": {"copies_by_their_bonds": {"C to 1 Si": 6, "C to 1 Pt": 5, "C to 2 Si": 1}, "bonds_to_the_slab_Å": {"C–Pt": "1.91 to 1.98", "C–Si": "1.83 to 2.01"}, "to_the_nearest_other_copy_Å": "2.95 to 3.21", "mean_bader_charge_e": -0.39, "work_function_eV": 5.07, "largest_move_of_a_slab_atom_Å": 1.48, "the_last_copy_is_bonded": "C to 1 Pt", "the_last_copy's_wavenumbers_cm-1": "44 76 351 363 415 2001", "structure_Å": "C 1.17 10.24 1.63; O 1.08 10.25 2.82; C -1.82 11.86 1.20; O -1.62 11.58 2.30; C -2.46 8.25 1.30; O -2.91 8.34 2.35; C -0.48 5.38 1.60; O -0.18 5.11 2.68; C 4.58 6.35 1.60; O 4.30 6.44 2.71; C 7.22 2.18 1.10; O 6.87 2.30 2.19; C 3.89 3.21 1.71; O 3.90 3.36 2.86; C 7.36 9.14 1.69; O 7.28 9.29 2.83; C 1.02 0.26 1.62; O 0.88 0.31 2.77; C 10.07 3.55 1.68; O 10.17 3.83 2.80; C 7.85 5.98 1.25; O 8.03 5.80 2.37; C 10.91 0.36 2.06; O 11.17 0.20 3.17"}}, {"copies": 16, "per_nm²": 10.1, "mean_of_all_copies_eV": {"rev-vdW-DF2": -0.32, "r²SCAN+rVV10": -0.37, "optB88-vdW": -0.32, "RPBE": 0.14}, "in_rev-vdW-DF2": {"copies_by_their_bonds": {"C to 1 Pt and 1 Si": 9, "C to 1 Si": 7}, "bonds_to_the_slab_Å": {"C–Pt": "2.10 to 2.20", "C–Si": "1.93 to 2.01"}, "to_the_nearest_other_copy_Å": "2.47 to 3.05", "mean_bader_charge_e": -0.53, "work_function_eV": 5.53, "largest_move_of_a_slab_atom_Å": 0.78, "the_last_copy_is_bonded": "C to 1 Si", "the_last_copy's_wavenumbers_cm-1": "45 102 218 241 304 1974", "structure_Å": "C 0.29 5.25 2.01; O 0.11 5.31 3.14; C 5.00 1.95 2.02; O 4.77 1.80 3.14; C 5.07 11.13 1.27; O 5.35 11.26 2.41; C 7.73 7.24 0.82; O 7.90 6.73 1.89; C 8.04 9.63 2.16; O 7.96 9.75 3.29; C -1.92 6.73 1.00; O -2.46 6.87 2.05; C 2.85 3.60 0.87; O 2.14 3.62 1.85; C 7.85 0.63 0.93; O 7.24 0.70 1.96; C 11.11 2.84 1.00; O 11.46 2.40 2.06; C -3.35 11.74 0.99; O -2.95 11.29 2.03; C 1.49 8.59 0.92; O 1.82 8.04 1.93; C 5.06 4.88 1.99; O 5.12 5.01 3.14; C 4.88 7.56 0.84; O 4.83 8.11 1.89; C 8.49 3.96 1.84; O 8.37 3.76 2.97; C 0.47 1.32 2.18; O 0.62 1.21 3.31; C -0.77 9.95 2.03; O -0.62 9.75 3.14"}}, {"copies": 17, "per_nm²": 10.8, "mean_of_all_copies_eV": {"rev-vdW-DF2": -0.36, "r²SCAN+rVV10": -0.43, "optB88-vdW": -0.36, "RPBE": 0.12}, "in_rev-vdW-DF2": {"copies_by_their_bonds": {"C to 1 Si": 8, "C to 1 Pt and 1 Si": 5, "C to 1 Pt": 4}, "bonds_to_the_slab_Å": {"C–Pt": "1.91 to 2.20", "C–Si": "1.86 to 1.97"}, "to_the_nearest_other_copy_Å": "2.43 to 2.91", "mean_bader_charge_e": -0.46, "work_function_eV": 5.32, "largest_move_of_a_slab_atom_Å": 0.88, "the_last_copy_is_bonded": "C to 1 Pt", "the_last_copy's_wavenumbers_cm-1": "101 121 340 353 374 2007", "structure_Å": "C -1.06 5.41 1.64; O -1.00 5.22 2.78; C 3.29 2.18 1.70; O 3.59 2.21 2.83; C 2.16 11.04 1.69; O 2.46 11.06 2.82; C 8.06 7.20 0.81; O 8.50 6.72 1.82; C 7.98 9.52 2.08; O 7.86 9.57 3.22; C -2.19 8.15 1.43; O -2.48 8.12 2.54; C 2.27 4.99 1.24; O 1.86 4.93 2.31; C 7.01 1.95 1.24; O 6.49 1.81 2.25; C 11.26 2.78 0.91; O 11.67 2.24 1.91; C -3.20 11.64 0.88; O -2.82 10.97 1.81; C 1.69 8.62 0.89; O 2.02 7.91 1.81; C 6.18 5.32 0.78; O 6.53 4.71 1.76; C 4.34 7.21 2.05; O 4.63 7.49 3.12; C 9.00 4.16 2.11; O 9.20 4.13 3.24; C 0.69 1.33 2.27; O 0.77 1.35 3.41; C -0.42 10.34 2.26; O -0.37 10.48 3.40; C 5.77 11.26 1.24; O 5.30 11.22 2.28"}}], "denser_layers": "With 18 copies PET-MAD's relaxations left no such layer: two copies came within bonding distance (24 starts); a copy rose out of contact with the slab (8 starts). DFT didn't try that count. So the last row is where the search ended, and a real layer may saturate before or after it.", "unevenness": "In rev-vdW-DF2 these counts lie above patches of a thinner and a denser layer: 16 (1.13 eV a cell). Either the copies gather into islands, or the denser layer rebuilds the face, or the cell or the search missed a lower arrangement.", "lower_structures": ["In rev-vdW-DF2, with 12 in the cell, a start in which two copies came within bonding distance ended 2.43 eV a cell lower, so that layer is at best metastable.", "In rev-vdW-DF2, with 16 in the cell, a start in which two copies came within bonding distance ended 4.50 eV a cell lower, so that layer is at best metastable.", "In rev-vdW-DF2, with 17 in the cell, a start in which two copies came within bonding distance ended 3.21 eV a cell lower, so that layer is at best metastable."], "whether_the_methods_agree_on_further_copies": {"margin_eV": 0.05, "on_each_member's_sign": {"agree": 3, "disagree": 0}, "on_each_pair's_order": {"agree": 0, "disagree": 0, "too_close_to_tell": 3}}, "doubts": ["Some of these results are doubtful; see the notes after them."], "notes_on_the_results": {"doubts": ["With 12, 17 in the cell, atoms of the slab move by up to 1.5 Å, which the listed structures don't show. So those energies include a lifting of atoms or a rebuilding of the face, which wasn't searched for itself. They can lie several eV a cell above the lowest, so no further copy's energy is listed between such a row and the next."]}, "run_times": ["a search for a fragment's layers with the learned potential PET-MAD (136 atoms): 2,192 s on 16 vCPUs (AMD EPYC).", "anneals by molecular dynamics, and relaxations with a learned potential, and not DFT, 6 runs (98 to 130 atoms): 97 to 153 s each on one shared H100.", "relaxations with a learned potential, and not DFT, 6 runs (98 to 130 atoms): 1 to 5 s each on one shared H100.", "rev-vdW-DF2 relaxation of a slab in our DFT code, 28 runs (96 to 130 atoms): 43 to 829 s each on 16 vCPUs (AMD EPYC, Intel Xeon).", "rev-vdW-DF2 single point on a slab in our DFT code, with a search for lower electronic states, 8 runs (96 to 130 atoms): 25 to 623 s each on 16 vCPUs (AMD EPYC, Intel Xeon).", "r²SCAN+rVV10 single point on a slab in our DFT code, with a search for lower electronic states, 7 runs (96 to 130 atoms): 137 to 299 s each on 16 vCPUs (AMD EPYC).", "optB88-vdW single point on a slab in our DFT code, with a search for lower electronic states, 7 runs (96 to 130 atoms): 42 to 95 s each on 16 vCPUs (AMD EPYC).", "RPBE single point on a slab in our DFT code, with a search for lower electronic states, 7 runs (96 to 130 atoms): 25 to 76 s each on 16 vCPUs (AMD EPYC).", "rev-vdW-DF2 force constants of an adsorbate by finite differences in our DFT code, 6 runs (98 to 130 atoms): 359 to 467 s each on 16 vCPUs (AMD EPYC)."]}